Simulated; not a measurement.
{"formula": "NaBePO4", "space_group": "P2_1/c", "property": "the electronic and static permittivities, Born charges and optical vibrations at Γ", "method": {"name": "the dielectric response, starting from the crystal as relaxed in PBE", "program": "our DFT code", "run_in": "PBE", "as_run": ["Our DFT code calculated the response to a field and the vibrations at Γ by perturbation theory in PBE, for the relaxed crystal."], "by_quantity": ["birefringence: PBE, of the electrons alone, at long wavelengths; in size", "refractive index: PBE, of the electrons alone, at long wavelengths"], "in_general": "Perturbation theory gives the electronic permittivity and, except in most magnets, the Born charges. Where it can't take the ground state's functional, another stands in. Harmonic vibrations give the ions' part. Against measurements, r²SCAN's electronic permittivity was typically 5% off (HSE06's 2%), at worst 31% high or 66% low, and the top frequency 3%. Across 120 crystals, r²SCAN's static permittivity was typically 4% off below 20, and 21% above. Our DFT code gives the electrons' response and force constants. A repeat uses VASP. Our own scripts take slopes where runs give only forces or Berry phases, impose symmetry and sum rules, find the modes, and apply Gonze and Lee's formulas."}, "notes": ["Our DFT code calculated the response to a field and the vibrations at Γ by perturbation theory in PBE, for the relaxed crystal."], "structure": {"cell": {"a": 8.237, "b": 7.909, "c": 16.549, "beta": 119.76}, "sites": [["Na", "4e", 0.0031, -0.0009, 0.2496], ["Na", "4e", 0.2969, 0.0319, 0.0688], ["Na", "4e", 0.3573, 0.0281, 0.5875], ["Be", "4e", 0.0166, 0.1687, 0.4189], ["Be", "4e", 0.3202, 0.1686, 0.241], ["Be", "4e", 0.3413, 0.6684, 0.4094], ["P", "4e", 0.0246, 0.7091, 0.9189], ["P", "4e", 0.3187, 0.7134, 0.7379], ["P", "4e", 0.3399, 0.2102, 0.9088], ["O", "4e", 0.0694, 0.2478, 0.5215], ["O", "4e", 0.0992, 0.5252, 0.9351], ["O", "4e", 0.1198, 0.2326, 0.6858], ["O", "4e", 0.1283, 0.2245, 0.8769], ["O", "4e", 0.1926, 0.6692, 0.448], ["O", "4e", 0.2088, 0.667, 0.1535], ["O", "4e", 0.2513, 0.7333, 0.8101], ["O", "4e", 0.2786, 0.5283, 0.7021], ["O", "4e", 0.3816, 0.0275, 0.8906], ["O", "4e", 0.3924, 0.1665, 0.3525], ["O", "4e", 0.4559, 0.2471, 0.5145], ["O", "4e", 0.4686, 0.2492, 0.2132]], "relaxed_in": "PBE", "starting_structure": "a measured one from the Crystallography Open Database"}, "values": {"electronic_permittivity": 2.52, "static_permittivity": 7.2, "refractive_index": 1.586, "birefringence": 0.01, "lowest_optical_vibration_at_Γ_in_cm⁻¹": 66, "highest_vibration_at_Γ_without_the_longitudinal_shift_in_cm⁻¹": 1127, "highest_vibration_at_Γ_with_the_longitudinal_shift_in_cm⁻¹": 1138}, "notes_on_the_results": {"notes": ["Electronic permittivity ε∞, with the ions held: 2.50 along b, and from 2.52 to 2.53 in the plane of a and c, with a mean of 2.52. Well below the gap and above the vibrations, the mean gives a refractive index of 1.586, and the birefringence is 0.010.", "Born charges in e, as means over directions, with their range over an element's sites: Na +1.13 to +1.16, Be +1.98 to +2.03, P +3.36 to +3.40, O −1.66 to −1.61.", "Static permittivity, with the ions free and the cell held: 7.28 along b, and from 7.02 to 7.24 in the plane of a and c, with a mean of 7.18. Of the 4.67 that the ions add to the mean, 0.37 comes from the vibration at 119 cm⁻¹ (kinetic energy 90% Na). The lowest vibration that adds 0.1 or more is at 71 cm⁻¹ (74% O, 12% P and 12% Na), and adds 0.14. The polar vibrations' mean frequency, weighted by what each adds and taken over inverse squares, is 156 cm⁻¹.", "Optical vibrations at Γ, without the longitudinal shift, run from 66 to 1127 cm⁻¹, and number 249. The lowest one's kinetic energy is 67% O, 18% P and 11% Na, and the highest one's 61% O and 38% P. With the field that a long polar wave brings, the highest frequency in any direction is 1138 cm⁻¹."]}, "run_times": {"this_calculation": ["Our DFT code, PBE DFPT Γ-point phonons, permittivity and Born charges with their ground state (84 atoms, 12 k-points): 52 min on 16 vCPUs (AMD EPYC)."]}}